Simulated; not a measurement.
{"property": "hyperfine couplings of a paramagnetic defect, as ESR and ENDOR would see them", "host": "rutile TiO₂", "formula": "TiO2", "defect": "Y on a site of Ti", "symbol": "Y_Ti", "charge": 0, "spin_S": "1/2", "method": "Every coupling is calculated by DFT, and not measured, in the plane-wave PAW program VASP 6.6.1 (a patched build), with the tensors as in Szász, Hornos, Marsman and Gali (Phys. Rev. B 88, 075202). Each is under its method's name: the screened hybrid HSE06; DD-PBE0, an unscreened hybrid with a share of 1/ε∞ = 0.143 of exact exchange (with ε∞ from r²SCAN in our DFT code); the meta-GGA r²SCAN; or the GGA PBEsol. With less exact exchange a trapped carrier tends to spread further. The cell has 144 sites, on r²SCAN's lattice from our DFT code, with the Γ point alone, a cutoff of 400 eV and the PAW files O, Ti_sv and Y_sv. The starting structure and the spin came from an earlier search over sites, shapes and spins, in r²SCAN and HSE06 in our DFT code. HSE06 relaxed it at that spin, aiming at forces under 0.05 eV/Å. Each method was then made self-consistent at that one structure and spin, from HSE06's orbitals. The contact term includes VASP's perturbative term for the core's polarisation at O and Ti, which VASP finds with a GGA's potential in every method. It leaves out the frozen core's polarisation at Y. The calculation is scalar-relativistic, with no spin–orbit coupling, and so has no g shift and no orbital term. It has no vibrations either. Nuclear spins, moments and abundances are from EasySpin's table, after Stone (IAEA INDC(NDS)-0658 and 0650).", "lab_check": "For nuclei other than transition-metal guests' own, the method passed its check against 73 measured couplings of 45 centres: HSE06's median error in a coupling's size was 7%, with 65 within 30%. DD-PBE0's was 7%, r²SCAN's 10% and PBEsol's 19%. HSE06's median error in 16 measured quadrupole couplings' sizes was 8%, and 58 of 71 centres had the point group of their source's model. Signs weren't checked, and many of the measured values were read from abstracts or from others' tables. Another 8 measured centres have no finished calculation.", "known_error": "In tests in HSE06 on a few centres, the largest coupling of the atom with the most spin changed by up to 7% in a cell twice as large (5 centres, in SiC, AlN, Si₃N₄ and HfO₂), by up to 3% with a higher cutoff and finer grids (9 centres), and by under 1% when relaxed further (10). In the first two of those tests, weaker couplings changed by up to 11% and 6%. All of those were at the Γ point. For five more centres in smaller cells of InGaZnO₄, In₂O₃ and ZnO, three of them at a mean-value point, the higher cutoff and finer grids changed none by over 4%. In narrower gaps the spin reaches further, and the errors are larger: for Se⁺ in Si, in PBEsol, 512 sites on a mesh changed the nearest Si's coupling by about 20%, and a weaker one by over a factor of two. Each PAW file was tested on a few small radicals or free ions, against all-electron X2C in PySCF in the same functional, with the coupling's operator by our own code. Each isotope below has VASP's error in a for the worst test with s-like spin, and for the worst with pure p or d spin, whose a comes from polarisation alone, where there was such a test. Those errors are percentages of the all-electron HSE06 value, and a positive one lies on the side away from zero. With p or d spin, much of r²SCAN's and PBEsol's difference from HSE06 in a is this error in the core's treatment, so b and the atoms' spins compare the functionals more fairly. The field gradients weren't tested in that way. Quadrupole couplings of B, Zn, Ga, Ge and In may be somewhat off. Searching 47 defects again, with three times the random moves, found a state that was over 0.1 eV lower at 5 of their 154 stable charges (3%), all in oxides.", "definitions": "Couplings are for H = S·A·I, with the state's whole spin S, and include the sign of the isotope's magnetic moment. The isotropic part a is the contact term. The axial part b is half of the dipolar principal value of largest size, so an axial tensor has a + 2b along its axis and a − b across it. At g = 2, 28.0 MHz splits a line by 1 mT. Vzz is the electric field gradient's principal value of largest size, and η is |Vxx − Vyy|/|Vzz|. In the methods other than HSE06, b and Vzz are from the principal values whose axes lie nearest to HSE06's. An atom's spin is the net spin, in electrons, of all the space that is nearer to it than to any other atom, so a vacancy's is shared among its neighbours. The parts by angular momentum are those within its PAW sphere, which misses much of a diffuse orbital and can take in some of a neighbour's. Places are in Å from the defect's middle. They and the axes are in the Cartesian frame of the primitive cell below. A small v is a vacancy.", "structure_in_HSE06": {"in_words": "One Y lies on a 6-fold site of Ti, with 6 O at 2.15 to 2.20 Å.", "atoms_as_element_x_y_z_spin": ["Y 0.00 0.00 0.00 0.00", "O -1.50 1.54 -0.03 0.00", "O 1.56 -1.52 -0.02 0.00", "O -0.91 -0.96 1.74 0.02", "O -0.90 -0.97 -1.75 0.00", "O 0.99 0.95 1.72 0.02", "O 1.00 0.94 -1.73 0.00", "O -1.35 1.38 2.95 0.88"]}, "spin_on_all_atoms_by_element": {"HSE06": {"O": 1.07, "Ti": -0.07, "Y": 0.0}, "DD-PBE0": {"O": 1.07, "Ti": -0.07, "Y": 0.0}, "r²SCAN": {"O": 1.08, "Ti": -0.09, "Y": 0.0}, "PBEsol": {"O": 1.1, "Ti": -0.1, "Y": 0.0}}, "isotopes": {"⁸⁹Y": {"I": "1/2", "γ/2π_MHz/T": -2.095, "natural_abundance_percent": 100.0, "tests_on_radicals": {"with pure d spin": "none", "with s-like spin": {"all_electron_a_in_HSE06_MHz": -782, "VASP's_error_percent": {"HSE06": 3, "r²SCAN": 4, "PBEsol": 3}}, "VASP's_error_in_b_in_HSE06_percent": 8}}, "¹⁷O": {"I": "5/2", "γ/2π_MHz/T": -5.774, "Q_barn": -0.0256, "natural_abundance_percent": 0.038, "tests_on_radicals": {"with s-like spin": {"all_electron_a_in_HSE06_MHz": -275, "VASP's_error_percent": {"HSE06": 3, "r²SCAN": 15, "PBEsol": 6}}, "with pure p spin": {"all_electron_a_in_HSE06_MHz": -58.8, "VASP's_error_percent": {"HSE06": 5, "r²SCAN": 69, "PBEsol": 19}}, "VASP's_error_in_b_in_HSE06_percent": 2}}, "⁴⁷Ti": {"I": "5/2", "γ/2π_MHz/T": -2.404, "Q_barn": 0.302, "natural_abundance_percent": 7.44, "tests_on_radicals": {"with pure d spin": {"all_electron_a_in_HSE06_MHz": 54.8, "VASP's_error_percent": {"HSE06": 21, "r²SCAN": -7}}, "with s-like spin": {"all_electron_a_in_HSE06_MHz": -40.1, "VASP's_error_percent": {"HSE06": -18, "r²SCAN": 28, "PBEsol": -20}}, "VASP's_error_in_b_in_HSE06_percent": 6}}}, "about_the_shells": "No symmetry was imposed on the runs. The approximate point group has those of the crystal's operations that keep the nearby atoms within 0.07 Å (0.2 Å in a flexible network, if its bonds match), and the main spins and their couplings within 15%, in HSE06 or on a mesh if one was run. Spins and tensors are averaged over it, since the supercell and its k-point often have less symmetry than the defect. Where they split like nuclei by more than that, the group found is too low. A shell is the nuclei of one element that lie about as far from the defect's middle and whose principal values match within about 5% of the largest, by symmetry or by chance. Its values are their mean, and its place, neighbours and axis are those of one of them. Only the defect's own atoms, those with the most spin and the most strongly coupled are given, and none that lies nearly as close to the defect's image in the next cell. The values are for one frozen structure, whose spin can be gathered on fewer atoms than ESR finds. A real centre that hops or tunnels between like distortions shows their average, and one on another of the host's sites may differ.", "approximate_point_group": "C1", "shells": [{"nucleus": "⁸⁹Y", "count": 1, "role": "the defect's own", "place_Å": "0.00 0.00 0.00", "from_the_nearest_atom_with_the_most_spin_Å": 3.52, "neighbours": "6 O at 2.15 to 2.20 Å", "spin_on_each_atom": {"HSE06": 0.0, "DD-PBE0": 0.0, "r²SCAN": 0.0, "PBEsol": 0.0}, "isotropic_a_MHz": {"HSE06": 0.27, "DD-PBE0": 0.34, "r²SCAN": 0.39, "PBEsol": 0.52}, "axial_b_MHz": {"HSE06": -0.06, "DD-PBE0": -0.05, "r²SCAN": -0.05, "PBEsol": -0.04}, "principal_values_in_HSE06_MHz": [0.38, 0.28, 0.15]}, {"nucleus": "¹⁷O", "count": 1, "role": "the one with the most spin in HSE06", "place_Å": "-1.35 1.38 2.95", "neighbours": "3 Ti at 2.11 to 2.17 Å", "spin_on_each_atom": {"HSE06": 0.882, "DD-PBE0": 0.816, "r²SCAN": 0.792, "PBEsol": 0.549}, "spin_in_its_sphere_in_HSE06": {"s": 0.013, "p": 0.707}, "isotropic_a_MHz": {"HSE06": -51.1, "DD-PBE0": -40.3, "r²SCAN": -95.9, "PBEsol": -20.8}, "core's_part_of_a_in_HSE06_MHz": 112, "axial_b_MHz": {"HSE06": -130, "DD-PBE0": -121, "r²SCAN": -118, "PBEsol": -79.0}, "principal_values_in_HSE06_MHz": [-311, 79.0, 78.4], "axis_of_b_in_HSE06": "0.70 0.71 0.01", "quadrupole_coupling_eQVzz/h_MHz": {"HSE06": -14.0, "DD-PBE0": -12.8, "r²SCAN": -12.2, "PBEsol": -6.96}, "η_in_HSE06": 0.12}, {"nucleus": "¹⁷O", "count": 1, "place_Å": "-3.61 0.89 4.38", "from_the_nearest_atom_with_the_most_spin_Å": 2.73, "neighbours": "3 Ti at 1.93 to 2.04 Å", "spin_on_each_atom": {"HSE06": 0.03, "DD-PBE0": 0.038, "r²SCAN": 0.039, "PBEsol": 0.044}, "spin_in_its_sphere_in_HSE06": {"s": 0.001, "p": 0.027}, "isotropic_a_MHz": {"HSE06": -6.52, "DD-PBE0": -5.72, "r²SCAN": -8.13, "PBEsol": -4.09}, "core's_part_of_a_in_HSE06_MHz": 4.47, "axial_b_MHz": {"HSE06": -5.41, "DD-PBE0": -6.51, "r²SCAN": -6.77, "PBEsol": -7.04}, "principal_values_in_HSE06_MHz": [-17.3, -1.27, -0.95], "axis_of_b_in_HSE06": "0.87 -0.16 -0.47", "quadrupole_coupling_eQVzz/h_MHz": {"HSE06": 1.81, "DD-PBE0": 1.52, "r²SCAN": 1.4, "PBEsol": 0.9}, "η_in_HSE06": 0.81}, {"nucleus": "¹⁷O", "count": 1, "place_Å": "-0.85 3.65 4.39", "from_the_nearest_atom_with_the_most_spin_Å": 2.73, "neighbours": "3 Ti at 1.95 to 1.99 Å", "spin_on_each_atom": {"HSE06": 0.026, "DD-PBE0": 0.033, "r²SCAN": 0.035, "PBEsol": 0.039}, "spin_in_its_sphere_in_HSE06": {"s": 0.001, "p": 0.024}, "isotropic_a_MHz": {"HSE06": -6.71, "DD-PBE0": -5.91, "r²SCAN": -7.98, "PBEsol": -4.14}, "core's_part_of_a_in_HSE06_MHz": 3.92, "axial_b_MHz": {"HSE06": -4.82, "DD-PBE0": -5.77, "r²SCAN": -6.05, "PBEsol": -6.3}, "principal_values_in_HSE06_MHz": [-16.3, -2.03, -1.76], "axis_of_b_in_HSE06": "-0.13 0.88 0.46", "quadrupole_coupling_eQVzz/h_MHz": {"HSE06": 1.83, "DD-PBE0": 1.53, "r²SCAN": 1.41, "PBEsol": 0.9}, "η_in_HSE06": 0.9}, {"nucleus": "¹⁷O", "count": 1, "place_Å": "-0.87 3.67 1.50", "from_the_nearest_atom_with_the_most_spin_Å": 2.75, "neighbours": "3 Ti at 1.92 to 2.05 Å", "spin_on_each_atom": {"HSE06": 0.024, "DD-PBE0": 0.03, "r²SCAN": 0.031, "PBEsol": 0.035}, "spin_in_its_sphere_in_HSE06": {"s": 0.001, "p": 0.022}, "isotropic_a_MHz": {"HSE06": -5.06, "DD-PBE0": -4.33, "r²SCAN": -6.25, "PBEsol": -2.92}, "core's_part_of_a_in_HSE06_MHz": 3.63, "axial_b_MHz": {"HSE06": -4.47, "DD-PBE0": -5.29, "r²SCAN": -5.5, "PBEsol": -5.57}, "principal_values_in_HSE06_MHz": [-14.0, -0.72, -0.45], "axis_of_b_in_HSE06": "-0.15 0.88 -0.46", "quadrupole_coupling_eQVzz/h_MHz": {"HSE06": 1.74, "DD-PBE0": 1.46, "r²SCAN": 1.35, "PBEsol": 0.88}, "η_in_HSE06": 0.91}, {"nucleus": "¹⁷O", "count": 1, "place_Å": "-0.91 -0.96 1.74", "from_the_nearest_atom_with_the_most_spin_Å": 2.67, "neighbours": "2 Ti at 1.89 to 1.90 Å and 1 Y at 2.18 Å", "spin_on_each_atom": {"HSE06": 0.023, "DD-PBE0": 0.03, "r²SCAN": 0.032, "PBEsol": 0.038}, "spin_in_its_sphere_in_HSE06": {"s": 0.001, "p": 0.021}, "isotropic_a_MHz": {"HSE06": -4.26, "DD-PBE0": -3.93, "r²SCAN": -5.75, "PBEsol": -2.84}, "core's_part_of_a_in_HSE06_MHz": 3.43, "axial_b_MHz": {"HSE06": -4.27, "DD-PBE0": -5.35, "r²SCAN": -5.61, "PBEsol": -6.16}, "principal_values_in_HSE06_MHz": [-12.8, 0.05, -0.03], "axis_of_b_in_HSE06": "-0.46 0.80 0.39", "quadrupole_coupling_eQVzz/h_MHz": {"HSE06": -1.71, "DD-PBE0": -1.48, "r²SCAN": -1.4, "PBEsol": -1.05}, "η_in_HSE06": 0.37}, {"nucleus": "¹⁷O", "count": 1, "place_Å": "-3.64 0.91 1.48", "from_the_nearest_atom_with_the_most_spin_Å": 2.76, "neighbours": "3 Ti at 1.94 to 2.00 Å", "spin_on_each_atom": {"HSE06": 0.02, "DD-PBE0": 0.025, "r²SCAN": 0.026, "PBEsol": 0.029}, "spin_in_its_sphere_in_HSE06": {"s": 0.001, "p": 0.018}, "isotropic_a_MHz": {"HSE06": -5.1, "DD-PBE0": -4.38, "r²SCAN": -5.92, "PBEsol": -2.89}, "core's_part_of_a_in_HSE06_MHz": 3.0, "axial_b_MHz": {"HSE06": -3.79, "DD-PBE0": -4.46, "r²SCAN": -4.69, "PBEsol": -4.79}, "principal_values_in_HSE06_MHz": [-12.7, -1.42, -1.2], "axis_of_b_in_HSE06": "0.89 -0.11 0.45", "quadrupole_coupling_eQVzz/h_MHz": {"HSE06": 1.76, "DD-PBE0": 1.47, "r²SCAN": 1.36, "PBEsol": 0.9}, "η_in_HSE06": 0.98}, {"nucleus": "⁴⁷Ti", "count": 1, "place_Å": "-2.37 2.37 4.50", "from_the_nearest_atom_with_the_most_spin_Å": 2.11, "neighbours": "6 O at 1.83 to 2.11 Å", "spin_on_each_atom": {"HSE06": -0.019, "DD-PBE0": -0.019, "r²SCAN": -0.021, "PBEsol": -0.018}, "spin_in_its_sphere_in_HSE06": {"s": -0.001, "p": -0.003, "d": -0.017}, "isotropic_a_MHz": {"HSE06": 3.07, "DD-PBE0": 2.66, "r²SCAN": 4.17, "PBEsol": 1.9}, "core's_part_of_a_in_HSE06_MHz": -0.96, "axial_b_MHz": {"HSE06": -0.2, "DD-PBE0": -0.18, "r²SCAN": -0.23, "PBEsol": -0.12}, "principal_values_in_HSE06_MHz": [3.44, 3.08, 2.68], "quadrupole_coupling_eQVzz/h_MHz": {"HSE06": -18.1, "DD-PBE0": -18.0, "r²SCAN": -17.9, "PBEsol": -18.8}, "η_in_HSE06": 0.93}], "agreement_between_methods": {"about": "Each is against HSE06. The overlap is 1 − Σ|s − s′|/Σ(|s| + |s′|) over all atoms, and is 1 where their spins are the same. The counts and the mean are over the shells above that have a principal value of 5 MHz or more in HSE06, and the mean is of the changes' sizes, in the principal value whose axis lies nearest to that of HSE06's largest.", "DD-PBE0": {"overlap_of_the_atoms'_spins": 0.94, "shells_with_the_same_sign_of_a": "6 of 6", "same_strongest_shell": true, "mean_change_in_the_largest_principal_value_percent": 8}, "r²SCAN": {"overlap_of_the_atoms'_spins": 0.91, "shells_with_the_same_sign_of_a": "6 of 6", "same_strongest_shell": true, "mean_change_in_the_largest_principal_value_percent": 22}, "PBEsol": {"overlap_of_the_atoms'_spins": 0.68, "shells_with_the_same_sign_of_a": "6 of 6", "same_strongest_shell": true, "mean_change_in_the_largest_principal_value_percent": 12}}, "host_crystal": {"space_group": "P4_2/mnm", "primitive_cell_Å": ["0.0000 0.0000 2.9532", "4.5962 0.0000 0.0000", "0.0000 4.5962 0.0000"], "supercell_matrix": [[3, 0, 2], [-3, 2, 0], [-3, 0, 2]], "nearest_image_Å": 12.8}, "run_times": ["a rough start in PBEsol or PBEsol+U, an HSE06 relaxation, and the couplings in HSE06 and then in the three other methods, in VASP (144 atoms): 7,698 s on 16 vCPUs (AMD EPYC)."]}